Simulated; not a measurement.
{"series": "H atoms through sheets with a six-atom hole (one ring)", "what_changes": "the sheet", "about": "These values are gathered from the members' own records, and the series may have further members that aren't given here. A pair of members is compared in the methods that have both. The methods disagree on it if two put it in opposite orders, each by more than any stated margin, and it's otherwise too close to tell if one is within that margin. Signs are counted likewise. A percentage is null where the mean size is within the margin. Agreement between methods doesn't show that they're right.", "quantities": [{"quantity": "the barrier for one neutral atom to pass through, from where it lands on the upper face (0 where it falls into the opening; a low one can hide a deep trap, as it leaves out the energy to get away), in eV", "methods_and_checks": ["Plane-wave PAW DFT in VASP 6.6.1, on a neutral, free-standing sheet. r²SCAN+rVV10 (in TaS₂ and NbS₂, rev-vdW-DF2) relaxed the minima and paths, which the learned potential PET-MAD-S 1.6 proposed, and the other functionals are single points at its structures. Energies are static, with no zero-point terms. This kind missed its only measured barrier: r²SCAN+rVV10 gives 4.2 eV for H through flat graphene, four times the 1.0 eV that one lab infers for it (Sun et al., arXiv:1912.09220), perhaps of another process. H's binding to graphene is within 3% of a value inferred from its lifetime on graphite, and Si's bond in graphene's vacancy within 4% of its imaged length. Six of seven observed sites or moments are right. The exception is H on h-BN, which is seen on B in a thin film, and here rests unbonded. Nothing is checked for the chalcogenides, or for a barrier at a defect. The search can miss a lower path or minimum. Two random cases that were searched again, harder and from another seed, gave the same within 1 meV, which is too few to say how often. The cell's size is still untested for atoms. The other functionals are at the main one's lattice constant, so part of their spread is strain. In graphene and h-BN, RPBE gains about 0.8 eV for each Å by which the sheet's bonds lengthen in all, which can be most of a low barrier, and rev-vdW-DF2 a third of that. "], "members": [{"member": "graphene", "note": "From above the atom relaxes as far as it does from below, so no barrier was found on the way in. What holds it back is the depth of its minimum. In r²SCAN+rVV10 the opening holds the atom 4.1 eV more tightly than the perfect sheet's face does, so getting away costs more than passing.", "r²SCAN+rVV10": 0.0}, {"member": "monolayer h-BN", "note": "From above the atom relaxes as far as it does from below, so no barrier was found on the way in. What holds it back is the depth of its minimum. In r²SCAN+rVV10 the opening holds the atom 3.6 eV more tightly than the perfect sheet's face does, so getting away costs more than passing.", "r²SCAN+rVV10": 0.0}]}, {"quantity": "the atom's binding energy in the deepest minimum that was found at the opening with the sheet's atoms in their places, from the free atom (positive where it binds), in eV", "methods_and_checks": ["Plane-wave PAW DFT in VASP 6.6.1, on a neutral, free-standing sheet. r²SCAN+rVV10 (in TaS₂ and NbS₂, rev-vdW-DF2) relaxed the minima and paths, which the learned potential PET-MAD-S 1.6 proposed, and the other functionals are single points at its structures. Energies are static, with no zero-point terms. This kind missed its only measured barrier: r²SCAN+rVV10 gives 4.2 eV for H through flat graphene, four times the 1.0 eV that one lab infers for it (Sun et al., arXiv:1912.09220), perhaps of another process. H's binding to graphene is within 3% of a value inferred from its lifetime on graphite, and Si's bond in graphene's vacancy within 4% of its imaged length. Six of seven observed sites or moments are right. The exception is H on h-BN, which is seen on B in a thin film, and here rests unbonded. Nothing is checked for the chalcogenides, or for a barrier at a defect. The search can miss a lower path or minimum. Two random cases that were searched again, harder and from another seed, gave the same within 1 meV, which is too few to say how often. The cell's size is still untested for atoms. The other functionals are at the main one's lattice constant, so part of their spread is strain. In graphene and h-BN, RPBE gains about 0.8 eV for each Å by which the sheet's bonds lengthen in all, which can be most of a low barrier, and rev-vdW-DF2 a third of that. "], "members": [{"member": "graphene", "r²SCAN+rVV10": 4.93, "HSE06+D3(BJ)": 5.03, "rev-vdW-DF2": 5.09, "RPBE+D3(0)": 4.91}, {"member": "monolayer h-BN", "r²SCAN+rVV10": 3.71, "HSE06+D3(BJ)": 3.7, "rev-vdW-DF2": 3.64, "RPBE+D3(0)": 3.49}], "agreement": {"margin": 0.1, "all methods": {"on_each_member's_sign": {"agree": 2, "disagree": 0}, "on_each_pair's_order": {"agree": 1, "disagree": 0}}, "HSE06+D3(BJ) against r²SCAN+rVV10": {"on_each_member's_sign": {"agree": 2, "disagree": 0}, "on_each_pair's_order": {"agree": 1, "disagree": 0}, "mean_difference": 0.045, "mean_absolute_difference_as_percent_of_the_mean_size": 1.3, "mean_absolute_difference_in_changes_between_members_as_percent_of_their_mean_size": 9.0}, "rev-vdW-DF2 against r²SCAN+rVV10": {"on_each_member's_sign": {"agree": 2, "disagree": 0}, "on_each_pair's_order": {"agree": 1, "disagree": 0}, "mean_difference": 0.045, "mean_absolute_difference_as_percent_of_the_mean_size": 2.7, "mean_absolute_difference_in_changes_between_members_as_percent_of_their_mean_size": 18.9}, "RPBE+D3(0) against r²SCAN+rVV10": {"on_each_member's_sign": {"agree": 2, "disagree": 0}, "on_each_pair's_order": {"agree": 1, "disagree": 0}, "mean_difference": -0.12, "mean_absolute_difference_as_percent_of_the_mean_size": 2.8, "mean_absolute_difference_in_changes_between_members_as_percent_of_their_mean_size": 16.4}}}]}